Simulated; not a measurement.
{"formula": "LaYMo2C3", "space_group": "Cm", "property": "plasma frequency and Fermi velocity", "method": {"name": "r²SCAN", "program": "The DFT code and BoltzTraP2 26.3.1", "known_error": "In our tests on 28 metals, its plasma frequencies missed the measured ones by 13% in the median and were mostly too high, most of all in the magnets Fe and FeSn, at 1.7 and 2.6 times the measured."}, "notes": ["BoltzTraP2 interpolated the bands from 1513 irreducible k-points. The sums over the Fermi surface are at 300 K, without spin–orbit coupling. The plasma frequency is Drude's, unscreened. All electrons are taken to have one mean free path λ, which isn't calculated. Correlations that make electrons heavier are left out."], "structure": {"cell": {"a": 11.358, "b": 3.471, "c": 5.864, "beta": 105.72}, "sites": [["La", "2a", 0, 0, 0], ["Y", "2a", 0.2185, 0, 0.6484], ["Mo", "2a", 0.4532, 0, 0.4419], ["Mo", "2a", 0.7606, 0, 0.2167], ["C", "2a", 0.3247, 0, 0.0931], ["C", "2a", 0.6098, 0, 0.3413], ["C", "2a", 0.8814, 0, 0.5571]], "relaxed_in": "r²SCAN", "starting_structure": "a calculated one from the Open Quantum Materials Database"}, "values": {"plasma_frequency_eV": 2.38, "rms_fermi_velocity_1e5_m_per_s": 2.68, "resistivity_times_mean_free_path_1e-16_ohm_m2": 25.4, "lowest_plasma_frequency_eV": 2.11, "highest_plasma_frequency_eV": 2.54, "resistivity_times_mean_free_path_along_best_axis_1e-16_ohm_m2": 22.5, "resistivity_times_mean_free_path_along_worst_axis_1e-16_ohm_m2": 30.2}, "ground_state": {"method": "r²SCAN", "program": "dft", "energy_above_hull_meV_per_atom": 47, "magnetic_order": "none"}, "notes_on_the_results": {"notes": ["The plasma frequency is 2.54 eV at 24° from c, 2.47 along b and 2.11 at 9° from [101], with a root mean square of 2.38. On their own k-mesh, these sums have 0.48 states per eV and atom at the Fermi level.", "The resistivity times λ is 22.5 × 10⁻¹⁶ Ω m² at 11° from [10−1], 24.7 along b and 30.2 at 26° from [101], with a harmonic mean of 25.4."]}, "run_times": {"this_property": ["r²SCAN single point with band energies, 5 runs (7 atoms, 432 k-points): from 13 s (bands at 205 k-points) to 22 s (bands at 1,513 k-points) on 16 vCPUs (AMD EPYC), summing to 79 s.", "BoltzTraP2, band interpolation and Boltzmann transport, 3 runs (7 atoms, 4 bands): from 2 s (205 irreducible k-points) to 8 s (1,513 irreducible k-points) on 4 vCPUs (Intel Xeon), summing to 13 s.", "Together these used 22 vCPU-minutes."]}}